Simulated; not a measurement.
{"material": "amorphous As₁₂Ge₈S₈₀", "nominal_atomic_percent": {"As": 12.0, "Ge": 8.0, "S": 80.0}, "how_its_cells_were_made": "A learned potential (a NEP) cooled 6 melts of about 100 atoms (starting temperature 1200 K) at 0.7 K/ps, under 0.3 GPa, and another, PET-MAD, annealed them. VASP, in r²SCAN+rVV10 without spin, then relaxed each glass's atoms and volume at 0 K. The melts were cooled under a load, which was chosen to bring six trial glasses near their measured densities. So fast a quench leaves more disorder than a real glass has, and the composition may really crystallise or unmix.", "cell": "Number 2 of 6. One cell's values scatter about the glass's.", "atoms_in_the_cell": {"As": 12, "Ge": 8, "S": 80}, "structure": {"method": "A learned potential's quench, last relaxed in r²SCAN+rVV10 by our DFT code.", "cubic_cell_side_angstrom": 13.951, "positions_angstrom": {"As": [[9.0, 13.6, 7.46], [10.74, 11.71, 5.0], [5.3, 6.97, 11.59], [1.75, 2.5, 11.28], [5.92, 1.28, 7.88], [11.27, 5.33, 10.51], [8.51, 10.34, 2.61], [0.26, 11.45, 1.0], [12.13, 10.03, 12.63], [4.76, 6.07, 0.58], [5.3, 5.95, 3.92], [5.61, 4.49, 9.33]], "Ge": [[13.92, 0.25, 9.08], [4.76, 9.07, 8.46], [8.01, 3.96, 2.93], [9.85, 1.74, 0.84], [10.78, 2.43, 4.2], [7.02, 11.34, 7.85], [7.06, 0.82, 12.99], [12.68, 4.31, 6.34]], "S": [[8.28, 12.42, 9.31], [11.91, 13.27, 8.9], [12.33, 11.33, 9.53], [2.55, 10.16, 3.77], [5.81, 11.73, 13.85], [1.48, 12.69, 9.79], [2.65, 1.45, 8.12], [2.54, 9.36, 1.89], [7.66, 9.22, 7.45], [6.92, 10.02, 13.67], [0.98, 4.21, 6.41], [0.8, 6.8, 0.82], [3.69, 13.92, 4.36], [8.85, 10.37, 0.36], [12.93, 6.66, 11.33], [8.15, 1.69, 7.82], [9.97, 0.85, 11.6], [6.77, 8.36, 9.14], [4.77, 12.54, 3.34], [11.8, 4.4, 4.3], [4.08, 5.16, 10.81], [13.93, 11.66, 5.81], [8.57, 2.41, 4.42], [5.3, 2.24, 9.79], [0.68, 1.28, 3.71], [10.09, 6.92, 9.39], [2.14, 7.14, 8.38], [0.32, 9.63, 11.99], [11.11, 1.93, 12.93], [2.91, 8.63, 9.65], [1.29, 1.24, 13.14], [11.97, 10.1, 7.94], [6.61, 6.01, 13.16], [1.12, 0.58, 7.15], [10.34, 6.39, 7.42], [13.76, 9.94, 6.92], [11.78, 5.45, 1.08], [4.86, 11.29, 8.43], [1.33, 11.15, 12.92], [2.28, 7.24, 2.08], [12.77, 13.05, 0.32], [11.7, 1.24, 5.88], [9.84, 5.6, 12.33], [12.19, 12.34, 12.44], [10.09, 9.49, 5.15], [4.48, 10.71, 4.29], [8.65, 6.01, 3.48], [10.16, 8.91, 3.2], [1.84, 13.66, 3.27], [3.82, 7.63, 13.13], [13.69, 2.11, 10.25], [5.66, 7.38, 2.2], [0.92, 4.26, 12.51], [5.45, 2.28, 13.59], [4.23, 1.05, 0.76], [4.46, 8.07, 6.45], [4.33, 4.38, 7.45], [8.86, 3.73, 0.9], [8.35, 0.11, 0.74], [0.73, 5.67, 10.98], [2.98, 0.1, 9.91], [12.98, 6.68, 2.05], [6.11, 12.9, 12.16], [12.82, 11.42, 4.1], [12.41, 6.35, 7.2], [2.4, 3.99, 3.44], [2.95, 0.09, 13.4], [8.2, 1.86, 11.36], [7.29, 6.32, 4.97], [7.43, 12.6, 6.08], [2.4, 8.04, 6.57], [10.61, 6.78, 13.74], [9.76, 12.21, 3.07], [1.03, 2.88, 2.4], [12.64, 9.87, 0.84], [11.57, 2.64, 7.39], [5.65, 3.17, 6.49], [11.43, 1.36, 2.37], [5.78, 3.97, 2.91], [1.45, 5.29, 4.71]]}}, "density": {"method": "The volume that VASP's r²SCAN+rVV10 gave after the learned potential's quench.", "known_error": "It was about 4% under the measured density in 32 chalcogenide glasses and films.", "g_per_cm3": 2.47}, "thermal_conductivity": {"method": "Calculated by the harmonic theory of Allen and Feldman, in r²SCAN+rVV10 without spin, by our plane-wave PAW DFT code. That relaxed the cell's atoms again at its volume, to 0.003 eV/Å, and found its force constants by perturbation theory, at 300 eV and Γ. They were interpolated to 4×4×4 wavevectors, with the long-ranged forces of the Born charges. A mode's diffusivity sums its couplings to the others by the heat flux, and we gave that sum's delta function a Gaussian's standard deviation of 0.63 meV, which is four spacings of the lower half of the modes. The modes have Bose–Einstein statistics, and the structure is frozen at every temperature. Anharmonicity, the long free paths of sound waves, any electrons' heat and a film's interfaces are left out.", "known_error": "It usually reads low, and it failed its check on changes. For about 35 chalcogenide glasses and films at room temperature, it gave a median of about 0.75 of the measured value, and 0.6 to 1.15 for eight in ten. Most bulk selenides read about 0.7, as did Ge₂Sb₂Te₅, the best-measured film, while one laboratory's films and two Te-rich glasses mostly read high. It followed the changes among bulk Ge–Ga–Se glasses, but among like tellurides it did worse than assuming none. Other temperatures are unchecked, and many such glasses soften or crystallise below 600 K.", "at_300_k_w_per_m_k": 0.142, "along_x_y_and_z_at_300_k_w_per_m_k": [0.139, 0.14, 0.148], "by_temperature_w_per_m_k": {"100 K": 0.125, "150 K": 0.134, "200 K": 0.138, "250 K": 0.141, "300 K": 0.142, "400 K": 0.144, "500 K": 0.144, "600 K": 0.145}}, "dielectric_response": {"method": "Perturbation theory in r²SCAN+rVV10 by our DFT code, on one shifted k-point, with the ions' part from the harmonic modes at Γ. One soft mode can dominate that part in a cell.", "known_error": "These weren't checked against measurements, and defect levels in a quenched cell's gap can inflate them. In 99 chalcogenide cells the electronic constant was a median 6% above that of a method in VASP, and the static one 9%.", "electronic_dielectric_constant": 4.78, "static_dielectric_constant": 5.71, "mean_born_charges_e": {"As": 1.52, "Ge": 2.36, "S": -0.46}}, "run_times": ["r²SCAN+rVV10 relaxation, perturbation theory with a field and Allen–Feldman sums in our DFT code (100 atoms): 543 s on 16 vCPUs (AMD EPYC)."]}